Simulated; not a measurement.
{"series": "insertion in a surface bond, as the reaction changes (crystal: Ge; face: (001)-2×1; cover of the other sites: Cl; at a surface Ge atom)", "what_changes": "the reaction", "about": "These values are gathered from the members' own records, and the series may have further members that aren't given here. A pair of members is compared in the methods that have both. The methods disagree on it if two put it in opposite orders, each by more than any stated margin, and it's otherwise too close to tell if one is within that margin. Signs are counted likewise. A percentage is null where the mean size is within the margin. Agreement between methods doesn't show that they're right.", "quantities": [{"quantity": "the barrier from the lowest earlier minimum on the surface to the saddle, in eV", "methods_and_checks": [{"for": ["GeCl₂(g) + Cl* → GeCl₃*", "SiCl₂(g) + Cl* → SiCl₃*", "SiH₂(g) + Cl* → SiH₂Cl*"], "about": "Plane-wave PAW DFT on slabs in the DFT code, with no zero-point terms. A learned potential proposed the structures, r²SCAN+rVV10 converged them, and any other method is a single point on those. This sort of step hasn't been checked against measurements. Where 17 of our saddles' energies from the gas were set against experiments, mostly for small molecules on silicon and metals, r²SCAN+rVV10 was off by 0.38 eV on average (70% of their mean size), and too low in 16. On the same structures the error was 0.30 eV (55%) in rev-vdW-DF2, 0.28 eV (51%) in RPBE. RPBE has no dispersion term, so can put a state that dispersion binds, as it does a large adsorbed molecule, far too high. The methods' agreement is therefore also counted without it. A value “on a cluster” is a hybrid's on the slab, corrected to the named method on a cluster that is cut from it, and so isn't independent of that hybrid's."}, {"for": ["GeH₂(g) + Cl* → GeH₂Cl*"], "about": "Plane-wave PAW DFT on slabs in the DFT code, with no zero-point terms. A learned potential proposed the structures, r²SCAN+rVV10 converged them, and any other method is a single point on those. This sort of step hasn't been checked against measurements. Where 17 of our saddles' energies from the gas were set against experiments, mostly for small molecules on silicon and metals, r²SCAN+rVV10 was off by 0.38 eV on average (70% of their mean size), and too low in 16. On the same structures the error was 0.30 eV (55%) in rev-vdW-DF2, 0.28 eV (51%) in RPBE. RPBE has no dispersion term, so can put a state that dispersion binds, as it does a large adsorbed molecule, far too high. The methods' agreement is therefore also counted without it."}], "members": [{"member": "GeCl₂(g) + Cl* → GeCl₃*", "r²SCAN+rVV10": 0.46, "CCSD(T) on a cluster": 0.7, "HSE06-D3(BJ)": 0.54, "rev-vdW-DF2": 0.53, "RPBE": 0.97, "ωB97M-V": 0.74}, {"member": "GeH₂(g) + Cl* → GeH₂Cl*", "note": "Its own record lists a doubt.", "r²SCAN+rVV10": 0.02, "HSE06-D3(BJ)": 0.02, "rev-vdW-DF2": 0.03, "RPBE": 0.02, "ωB97M-V": 0.06}, {"member": "SiCl₂(g) + Cl* → SiCl₃*", "r²SCAN+rVV10": 0.09, "CCSD(T) on a cluster": 0.27, "HSE06-D3(BJ)": 0.09, "rev-vdW-DF2": 0.11, "RPBE": 0.48, "ωB97M-V": 0.24}, {"member": "SiH₂(g) + Cl* → SiH₂Cl*", "note": "Other bonds changed too, so its value isn't this step's."}], "agreement": {"margin": 0.03, "all methods but CCSD(T) on a cluster and RPBE": {"on_each_member's_sign": {"agree": 2, "disagree": 0, "too_close_to_tell": 1}, "on_each_pair's_order": {"agree": 3, "disagree": 0}}, "all methods": {"on_each_member's_sign": {"agree": 2, "disagree": 0, "too_close_to_tell": 1}, "on_each_pair's_order": {"agree": 3, "disagree": 0}}, "HSE06-D3(BJ) against r²SCAN+rVV10": {"on_each_member's_sign": {"agree": 2, "disagree": 0, "too_close_to_tell": 1}, "on_each_pair's_order": {"agree": 3, "disagree": 0}, "mean_difference": 0.0267, "mean_absolute_difference_as_percent_of_the_mean_size": 14.0, "mean_absolute_difference_in_changes_between_members_as_percent_of_their_mean_size": 18.2}, "rev-vdW-DF2 against r²SCAN+rVV10": {"on_each_member's_sign": {"agree": 2, "disagree": 0, "too_close_to_tell": 1}, "on_each_pair's_order": {"agree": 3, "disagree": 0}, "mean_difference": 0.0333, "mean_absolute_difference_as_percent_of_the_mean_size": 17.5, "mean_absolute_difference_in_changes_between_members_as_percent_of_their_mean_size": 13.6}, "ωB97M-V against r²SCAN+rVV10": {"on_each_member's_sign": {"agree": 2, "disagree": 0, "too_close_to_tell": 1}, "on_each_pair's_order": {"agree": 3, "disagree": 0}, "mean_difference": 0.157, "mean_absolute_difference_as_percent_of_the_mean_size": 82.5, "mean_absolute_difference_in_changes_between_members_as_percent_of_their_mean_size": 54.5}, "RPBE against r²SCAN+rVV10": {"on_each_member's_sign": {"agree": 2, "disagree": 0, "too_close_to_tell": 1}, "on_each_pair's_order": {"agree": 3, "disagree": 0}, "mean_difference": 0.3, "mean_absolute_difference_as_percent_of_the_mean_size": 157.9, "mean_absolute_difference_in_changes_between_members_as_percent_of_their_mean_size": 115.9}, "CCSD(T) on a cluster against r²SCAN+rVV10": {"on_each_member's_sign": {"agree": 2, "disagree": 0}, "on_each_pair's_order": {"agree": 1, "disagree": 0}, "mean_difference": 0.21, "mean_absolute_difference_as_percent_of_the_mean_size": 76.4, "mean_absolute_difference_in_changes_between_members_as_percent_of_their_mean_size": 16.2}}}, {"quantity": "the largest rise on the whole way from the reactants to the products, any desorption included, in eV", "methods_and_checks": [{"for": ["GeCl₂(g) + Cl* → GeCl₃*", "SiCl₂(g) + Cl* → SiCl₃*", "SiH₂(g) + Cl* → SiH₂Cl*"], "about": "Plane-wave PAW DFT on slabs in the DFT code, with no zero-point terms. A learned potential proposed the structures, r²SCAN+rVV10 converged them, and any other method is a single point on those. This sort of step hasn't been checked against measurements. Where 17 of our saddles' energies from the gas were set against experiments, mostly for small molecules on silicon and metals, r²SCAN+rVV10 was off by 0.38 eV on average (70% of their mean size), and too low in 16. On the same structures the error was 0.30 eV (55%) in rev-vdW-DF2, 0.28 eV (51%) in RPBE. RPBE has no dispersion term, so can put a state that dispersion binds, as it does a large adsorbed molecule, far too high. The methods' agreement is therefore also counted without it. A value “on a cluster” is a hybrid's on the slab, corrected to the named method on a cluster that is cut from it, and so isn't independent of that hybrid's."}, {"for": ["GeH₂(g) + Cl* → GeH₂Cl*"], "about": "Plane-wave PAW DFT on slabs in the DFT code, with no zero-point terms. A learned potential proposed the structures, r²SCAN+rVV10 converged them, and any other method is a single point on those. This sort of step hasn't been checked against measurements. Where 17 of our saddles' energies from the gas were set against experiments, mostly for small molecules on silicon and metals, r²SCAN+rVV10 was off by 0.38 eV on average (70% of their mean size), and too low in 16. On the same structures the error was 0.30 eV (55%) in rev-vdW-DF2, 0.28 eV (51%) in RPBE. RPBE has no dispersion term, so can put a state that dispersion binds, as it does a large adsorbed molecule, far too high. The methods' agreement is therefore also counted without it."}], "members": [{"member": "GeCl₂(g) + Cl* → GeCl₃*", "r²SCAN+rVV10": 0.46, "CCSD(T) on a cluster": 0.7, "HSE06-D3(BJ)": 0.54, "rev-vdW-DF2": 0.53, "RPBE": 1.13, "ωB97M-V": 0.74}, {"member": "GeH₂(g) + Cl* → GeH₂Cl*", "note": "Its own record lists a doubt.", "r²SCAN+rVV10": 0.02, "HSE06-D3(BJ)": 0.03, "rev-vdW-DF2": 0.03, "RPBE": 0.11, "ωB97M-V": 0.06}, {"member": "SiCl₂(g) + Cl* → SiCl₃*", "r²SCAN+rVV10": 0.09, "CCSD(T) on a cluster": 0.27, "HSE06-D3(BJ)": 0.09, "rev-vdW-DF2": 0.11, "RPBE": 0.66, "ωB97M-V": 0.24}, {"member": "SiH₂(g) + Cl* → SiH₂Cl*", "note": "Other bonds changed too, so its value isn't this step's."}], "agreement": {"margin": 0.03, "all methods but CCSD(T) on a cluster and RPBE": {"on_each_member's_sign": {"agree": 2, "disagree": 0, "too_close_to_tell": 1}, "on_each_pair's_order": {"agree": 3, "disagree": 0}}, "all methods": {"on_each_member's_sign": {"agree": 2, "disagree": 0, "too_close_to_tell": 1}, "on_each_pair's_order": {"agree": 3, "disagree": 0}}, "HSE06-D3(BJ) against r²SCAN+rVV10": {"on_each_member's_sign": {"agree": 2, "disagree": 0, "too_close_to_tell": 1}, "on_each_pair's_order": {"agree": 3, "disagree": 0}, "mean_difference": 0.03, "mean_absolute_difference_as_percent_of_the_mean_size": 15.8, "mean_absolute_difference_in_changes_between_members_as_percent_of_their_mean_size": 18.2}, "rev-vdW-DF2 against r²SCAN+rVV10": {"on_each_member's_sign": {"agree": 2, "disagree": 0, "too_close_to_tell": 1}, "on_each_pair's_order": {"agree": 3, "disagree": 0}, "mean_difference": 0.0333, "mean_absolute_difference_as_percent_of_the_mean_size": 17.5, "mean_absolute_difference_in_changes_between_members_as_percent_of_their_mean_size": 13.6}, "ωB97M-V against r²SCAN+rVV10": {"on_each_member's_sign": {"agree": 2, "disagree": 0, "too_close_to_tell": 1}, "on_each_pair's_order": {"agree": 3, "disagree": 0}, "mean_difference": 0.157, "mean_absolute_difference_as_percent_of_the_mean_size": 82.5, "mean_absolute_difference_in_changes_between_members_as_percent_of_their_mean_size": 54.5}, "RPBE against r²SCAN+rVV10": {"on_each_member's_sign": {"agree": 2, "disagree": 0, "too_close_to_tell": 1}, "on_each_pair's_order": {"agree": 3, "disagree": 0}, "mean_difference": 0.443, "mean_absolute_difference_as_percent_of_the_mean_size": 233.3, "mean_absolute_difference_in_changes_between_members_as_percent_of_their_mean_size": 131.8}, "CCSD(T) on a cluster against r²SCAN+rVV10": {"on_each_member's_sign": {"agree": 2, "disagree": 0}, "on_each_pair's_order": {"agree": 1, "disagree": 0}, "mean_difference": 0.21, "mean_absolute_difference_as_percent_of_the_mean_size": 76.4, "mean_absolute_difference_in_changes_between_members_as_percent_of_their_mean_size": 16.2}}}, {"quantity": "the saddle's energy from the gas, in eV", "methods_and_checks": [{"for": ["GeCl₂(g) + Cl* → GeCl₃*", "SiCl₂(g) + Cl* → SiCl₃*", "SiH₂(g) + Cl* → SiH₂Cl*"], "about": "Plane-wave PAW DFT on slabs in the DFT code, with no zero-point terms. A learned potential proposed the structures, r²SCAN+rVV10 converged them, and any other method is a single point on those. This sort of step hasn't been checked against measurements. Where 17 of our saddles' energies from the gas were set against experiments, mostly for small molecules on silicon and metals, r²SCAN+rVV10 was off by 0.38 eV on average (70% of their mean size), and too low in 16. On the same structures the error was 0.30 eV (55%) in rev-vdW-DF2, 0.28 eV (51%) in RPBE. RPBE has no dispersion term, so can put a state that dispersion binds, as it does a large adsorbed molecule, far too high. The methods' agreement is therefore also counted without it. A value “on a cluster” is a hybrid's on the slab, corrected to the named method on a cluster that is cut from it, and so isn't independent of that hybrid's."}, {"for": ["GeH₂(g) + Cl* → GeH₂Cl*"], "about": "Plane-wave PAW DFT on slabs in the DFT code, with no zero-point terms. A learned potential proposed the structures, r²SCAN+rVV10 converged them, and any other method is a single point on those. This sort of step hasn't been checked against measurements. Where 17 of our saddles' energies from the gas were set against experiments, mostly for small molecules on silicon and metals, r²SCAN+rVV10 was off by 0.38 eV on average (70% of their mean size), and too low in 16. On the same structures the error was 0.30 eV (55%) in rev-vdW-DF2, 0.28 eV (51%) in RPBE. RPBE has no dispersion term, so can put a state that dispersion binds, as it does a large adsorbed molecule, far too high. The methods' agreement is therefore also counted without it."}], "members": [{"member": "GeCl₂(g) + Cl* → GeCl₃*", "r²SCAN+rVV10": 0.12, "CCSD(T) on a cluster": 0.37, "HSE06-D3(BJ)": 0.11, "rev-vdW-DF2": 0.24, "RPBE": 1.13, "ωB97M-V": 0.39}, {"member": "GeH₂(g) + Cl* → GeH₂Cl*", "note": "Its own record lists a doubt.", "r²SCAN+rVV10": -0.71, "HSE06-D3(BJ)": -0.71, "rev-vdW-DF2": -0.64, "RPBE": 0.11, "ωB97M-V": -0.48}, {"member": "SiCl₂(g) + Cl* → SiCl₃*", "r²SCAN+rVV10": -0.2, "CCSD(T) on a cluster": -0.01, "HSE06-D3(BJ)": -0.29, "rev-vdW-DF2": -0.14, "RPBE": 0.66, "ωB97M-V": -0.07}, {"member": "SiH₂(g) + Cl* → SiH₂Cl*", "note": "Its own record lists a doubt. Its barrier is out of a deeper well, in which a bond has already changed.", "r²SCAN+rVV10": -1.0, "HSE06-D3(BJ)": -0.99, "rev-vdW-DF2": -0.9, "RPBE": -0.23, "ωB97M-V on a cluster": -0.65}], "agreement": {"margin": 0.03, "all methods but CCSD(T) on a cluster and RPBE and ωB97M-V on a cluster": {"on_each_member's_sign": {"agree": 4, "disagree": 0}, "on_each_pair's_order": {"agree": 6, "disagree": 0}}, "all methods": {"on_each_member's_sign": {"agree": 2, "disagree": 2}, "on_each_pair's_order": {"agree": 6, "disagree": 0}}, "HSE06-D3(BJ) against r²SCAN+rVV10": {"on_each_member's_sign": {"agree": 4, "disagree": 0}, "on_each_pair's_order": {"agree": 6, "disagree": 0}, "mean_difference": -0.0225, "mean_absolute_difference_as_percent_of_the_mean_size": 5.4, "mean_absolute_difference_in_changes_between_members_as_percent_of_their_mean_size": 8.0}, "rev-vdW-DF2 against r²SCAN+rVV10": {"on_each_member's_sign": {"agree": 4, "disagree": 0}, "on_each_pair's_order": {"agree": 6, "disagree": 0}, "mean_difference": 0.0875, "mean_absolute_difference_as_percent_of_the_mean_size": 17.2, "mean_absolute_difference_in_changes_between_members_as_percent_of_their_mean_size": 5.4}, "ωB97M-V against r²SCAN+rVV10": {"on_each_member's_sign": {"agree": 3, "disagree": 0}, "on_each_pair's_order": {"agree": 3, "disagree": 0}, "mean_difference": 0.21, "mean_absolute_difference_as_percent_of_the_mean_size": 61.2, "mean_absolute_difference_in_changes_between_members_as_percent_of_their_mean_size": 16.9}, "RPBE against r²SCAN+rVV10": {"on_each_member's_sign": {"agree": 2, "disagree": 2}, "on_each_pair's_order": {"agree": 6, "disagree": 0}, "mean_difference": 0.865, "mean_absolute_difference_as_percent_of_the_mean_size": 170.4, "mean_absolute_difference_in_changes_between_members_as_percent_of_their_mean_size": 19.6}, "CCSD(T) on a cluster against r²SCAN+rVV10": {"on_each_member's_sign": {"agree": 1, "disagree": 0, "too_close_to_tell": 1}, "on_each_pair's_order": {"agree": 1, "disagree": 0}, "mean_difference": 0.22, "mean_absolute_difference_as_percent_of_the_mean_size": 137.5, "mean_absolute_difference_in_changes_between_members_as_percent_of_their_mean_size": 18.8}}}, {"quantity": "the adsorption energy, in eV", "methods_and_checks": [{"for": ["GeCl₂(g) + Cl* → GeCl₃*", "SiCl₂(g) + Cl* → SiCl₃*", "SiH₂(g) + Cl* → SiH₂Cl*"], "about": "Plane-wave PAW DFT on slabs in the DFT code, with no zero-point terms. A learned potential proposed the structures, r²SCAN+rVV10 converged them, and any other method is a single point on those. This sort of step hasn't been checked against measurements. Where 17 of our saddles' energies from the gas were set against experiments, mostly for small molecules on silicon and metals, r²SCAN+rVV10 was off by 0.38 eV on average (70% of their mean size), and too low in 16. On the same structures the error was 0.30 eV (55%) in rev-vdW-DF2, 0.28 eV (51%) in RPBE. RPBE has no dispersion term, so can put a state that dispersion binds, as it does a large adsorbed molecule, far too high. The methods' agreement is therefore also counted without it. A value “on a cluster” is a hybrid's on the slab, corrected to the named method on a cluster that is cut from it, and so isn't independent of that hybrid's."}, {"for": ["GeH₂(g) + Cl* → GeH₂Cl*"], "about": "Plane-wave PAW DFT on slabs in the DFT code, with no zero-point terms. A learned potential proposed the structures, r²SCAN+rVV10 converged them, and any other method is a single point on those. This sort of step hasn't been checked against measurements. Where 17 of our saddles' energies from the gas were set against experiments, mostly for small molecules on silicon and metals, r²SCAN+rVV10 was off by 0.38 eV on average (70% of their mean size), and too low in 16. On the same structures the error was 0.30 eV (55%) in rev-vdW-DF2, 0.28 eV (51%) in RPBE. RPBE has no dispersion term, so can put a state that dispersion binds, as it does a large adsorbed molecule, far too high. The methods' agreement is therefore also counted without it."}], "members": [{"member": "GeCl₂(g) + Cl* → GeCl₃*", "r²SCAN+rVV10": -0.34, "CCSD(T) on a cluster": -0.33, "HSE06-D3(BJ)": -0.44, "rev-vdW-DF2": -0.29, "RPBE": 0.16, "ωB97M-V": -0.35}, {"member": "GeH₂(g) + Cl* → GeH₂Cl*", "note": "Its own record lists a doubt.", "r²SCAN+rVV10": -1.45, "HSE06-D3(BJ)": -1.45, "rev-vdW-DF2": -1.3, "RPBE": -0.5, "ωB97M-V": -1.21}, {"member": "SiCl₂(g) + Cl* → SiCl₃*", "r²SCAN+rVV10": -0.29, "CCSD(T) on a cluster": -0.28, "HSE06-D3(BJ)": -0.38, "rev-vdW-DF2": -0.25, "RPBE": 0.17, "ωB97M-V": -0.31}, {"member": "SiH₂(g) + Cl* → SiH₂Cl*", "note": "Its own record lists a doubt. Its barrier is out of a deeper well, in which a bond has already changed.", "r²SCAN+rVV10": -1.27, "HSE06-D3(BJ)": -1.31, "rev-vdW-DF2": -1.25, "RPBE": -0.49, "ωB97M-V on a cluster": -0.93}], "agreement": {"margin": 0.03, "all methods but CCSD(T) on a cluster and RPBE and ωB97M-V on a cluster": {"on_each_member's_sign": {"agree": 4, "disagree": 0}, "on_each_pair's_order": {"agree": 6, "disagree": 0}}, "all methods": {"on_each_member's_sign": {"agree": 2, "disagree": 2}, "on_each_pair's_order": {"agree": 4, "disagree": 0, "too_close_to_tell": 2}}, "HSE06-D3(BJ) against r²SCAN+rVV10": {"on_each_member's_sign": {"agree": 4, "disagree": 0}, "on_each_pair's_order": {"agree": 6, "disagree": 0}, "mean_difference": -0.0575, "mean_absolute_difference_as_percent_of_the_mean_size": 6.9, "mean_absolute_difference_in_changes_between_members_as_percent_of_their_mean_size": 7.9}, "rev-vdW-DF2 against r²SCAN+rVV10": {"on_each_member's_sign": {"agree": 4, "disagree": 0}, "on_each_pair's_order": {"agree": 6, "disagree": 0}, "mean_difference": 0.065, "mean_absolute_difference_as_percent_of_the_mean_size": 7.8, "mean_absolute_difference_in_changes_between_members_as_percent_of_their_mean_size": 9.1}, "ωB97M-V against r²SCAN+rVV10": {"on_each_member's_sign": {"agree": 3, "disagree": 0}, "on_each_pair's_order": {"agree": 3, "disagree": 0}, "mean_difference": 0.07, "mean_absolute_difference_as_percent_of_the_mean_size": 13.0, "mean_absolute_difference_in_changes_between_members_as_percent_of_their_mean_size": 22.4}, "RPBE against r²SCAN+rVV10": {"on_each_member's_sign": {"agree": 2, "disagree": 2}, "on_each_pair's_order": {"agree": 4, "disagree": 0, "too_close_to_tell": 2}, "mean_difference": 0.672, "mean_absolute_difference_as_percent_of_the_mean_size": 80.3, "mean_absolute_difference_in_changes_between_members_as_percent_of_their_mean_size": 39.7}, "CCSD(T) on a cluster against r²SCAN+rVV10": {"on_each_member's_sign": {"agree": 2, "disagree": 0}, "on_each_pair's_order": {"agree": 1, "disagree": 0}, "mean_difference": 0.01, "mean_absolute_difference_as_percent_of_the_mean_size": 3.2, "mean_absolute_difference_in_changes_between_members_as_percent_of_their_mean_size": 0.0}}}, {"quantity": "the reaction energy, in eV", "methods_and_checks": [{"for": ["GeCl₂(g) + Cl* → GeCl₃*", "SiCl₂(g) + Cl* → SiCl₃*", "SiH₂(g) + Cl* → SiH₂Cl*"], "about": "Plane-wave PAW DFT on slabs in the DFT code, with no zero-point terms. A learned potential proposed the structures, r²SCAN+rVV10 converged them, and any other method is a single point on those. This sort of step hasn't been checked against measurements. Where 17 of our saddles' energies from the gas were set against experiments, mostly for small molecules on silicon and metals, r²SCAN+rVV10 was off by 0.38 eV on average (70% of their mean size), and too low in 16. On the same structures the error was 0.30 eV (55%) in rev-vdW-DF2, 0.28 eV (51%) in RPBE. RPBE has no dispersion term, so can put a state that dispersion binds, as it does a large adsorbed molecule, far too high. The methods' agreement is therefore also counted without it. A value “on a cluster” is a hybrid's on the slab, corrected to the named method on a cluster that is cut from it, and so isn't independent of that hybrid's."}, {"for": ["GeH₂(g) + Cl* → GeH₂Cl*"], "about": "Plane-wave PAW DFT on slabs in the DFT code, with no zero-point terms. A learned potential proposed the structures, r²SCAN+rVV10 converged them, and any other method is a single point on those. This sort of step hasn't been checked against measurements. Where 17 of our saddles' energies from the gas were set against experiments, mostly for small molecules on silicon and metals, r²SCAN+rVV10 was off by 0.38 eV on average (70% of their mean size), and too low in 16. On the same structures the error was 0.30 eV (55%) in rev-vdW-DF2, 0.28 eV (51%) in RPBE. RPBE has no dispersion term, so can put a state that dispersion binds, as it does a large adsorbed molecule, far too high. The methods' agreement is therefore also counted without it."}], "members": [{"member": "GeCl₂(g) + Cl* → GeCl₃*", "r²SCAN+rVV10": -0.89, "CCSD(T) on a cluster": -0.92, "HSE06-D3(BJ)": -0.98, "rev-vdW-DF2": -0.48, "RPBE": 0.51, "ωB97M-V": -0.81}, {"member": "GeH₂(g) + Cl* → GeH₂Cl*", "note": "Its own record lists a doubt.", "r²SCAN+rVV10": -2.38, "HSE06-D3(BJ)": -2.39, "rev-vdW-DF2": -2.05, "RPBE": -1.6, "ωB97M-V": -2.17}, {"member": "SiCl₂(g) + Cl* → SiCl₃*", "r²SCAN+rVV10": -2.24, "CCSD(T) on a cluster": -2.23, "HSE06-D3(BJ)": -2.29, "rev-vdW-DF2": -1.81, "RPBE": -0.84, "ωB97M-V": -2.1}, {"member": "SiH₂(g) + Cl* → SiH₂Cl*", "note": "Its own record lists a doubt. Its barrier is out of a deeper well, in which a bond has already changed.", "r²SCAN+rVV10": -3.38, "HSE06-D3(BJ)": -3.4, "rev-vdW-DF2": -3.09, "RPBE": -2.7, "ωB97M-V on a cluster": -3.15}], "agreement": {"margin": 0.03, "all methods but CCSD(T) on a cluster and RPBE and ωB97M-V on a cluster": {"on_each_member's_sign": {"agree": 4, "disagree": 0}, "on_each_pair's_order": {"agree": 6, "disagree": 0}}, "all methods": {"on_each_member's_sign": {"agree": 3, "disagree": 1}, "on_each_pair's_order": {"agree": 6, "disagree": 0}}, "HSE06-D3(BJ) against r²SCAN+rVV10": {"on_each_member's_sign": {"agree": 4, "disagree": 0}, "on_each_pair's_order": {"agree": 6, "disagree": 0}, "mean_difference": -0.0425, "mean_absolute_difference_as_percent_of_the_mean_size": 1.9, "mean_absolute_difference_in_changes_between_members_as_percent_of_their_mean_size": 3.5}, "rev-vdW-DF2 against r²SCAN+rVV10": {"on_each_member's_sign": {"agree": 4, "disagree": 0}, "on_each_pair's_order": {"agree": 6, "disagree": 0}, "mean_difference": 0.365, "mean_absolute_difference_as_percent_of_the_mean_size": 16.4, "mean_absolute_difference_in_changes_between_members_as_percent_of_their_mean_size": 6.6}, "ωB97M-V against r²SCAN+rVV10": {"on_each_member's_sign": {"agree": 3, "disagree": 0}, "on_each_pair's_order": {"agree": 3, "disagree": 0}, "mean_difference": 0.143, "mean_absolute_difference_as_percent_of_the_mean_size": 7.8, "mean_absolute_difference_in_changes_between_members_as_percent_of_their_mean_size": 8.7}, "RPBE against r²SCAN+rVV10": {"on_each_member's_sign": {"agree": 3, "disagree": 1}, "on_each_pair's_order": {"agree": 6, "disagree": 0}, "mean_difference": 1.06, "mean_absolute_difference_as_percent_of_the_mean_size": 47.9, "mean_absolute_difference_in_changes_between_members_as_percent_of_their_mean_size": 36.5}, "CCSD(T) on a cluster against r²SCAN+rVV10": {"on_each_member's_sign": {"agree": 2, "disagree": 0}, "on_each_pair's_order": {"agree": 1, "disagree": 0}, "mean_difference": -0.01, "mean_absolute_difference_as_percent_of_the_mean_size": 1.3, "mean_absolute_difference_in_changes_between_members_as_percent_of_their_mean_size": 3.0}}}]}